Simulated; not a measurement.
{"series": "Core levels after adsorption of the fluorocarbons on hydroxylated monoclinic ZrO₂(-111), with 4.5 bridging OH per nm²", "what_changes": "the carbon frame", "about": "These values are gathered from the members' own records, and the series may have further members that aren't given here. A pair of members is compared in the methods that have both. The methods disagree on it if two put it in opposite orders, each by more than any stated margin, and it's otherwise too close to tell if one is within that margin. Signs are counted likewise. A percentage is null where the mean size is within the margin. Agreement between methods doesn't show that they're right.", "quantities": [{"quantity": "F 1s binding energy from the clean face's vacuum level, in eV", "methods_and_checks": ["Plane-wave PAW DFT in VASP 6.6.1, as the difference of total energies with and without a core hole, corrected on a surface for the hole's periodic images. Each functional takes the same structure, which r²SCAN+rVV10 in our DFT code relaxed, mostly from a learned potential's proposal. Each element's binding energies are tied to one measured line, so the functionals' agreement on their size shows little, and it's their changes between members that test them. The runs have a frozen core, and on our test molecules r²SCAN's 2p shifts of Al, Si, P and S were on average 6 to 7% larger than all-electron PySCF's, by up to 0.6 eV, and some metals' were off by as large a share or more. A small shift whose initial- and final-state parts nearly cancel can be off by a larger one. A member with unlike atoms of an element gives the sort that its note names. Unless the quantity names an element, that atom can be of another element from one member to the next, as the one that binds comes first. Outside metals each face has its own zero, its vacuum level, so a change of binding energy between faces includes that of their potentials, and spectra wouldn't show it as it stands. Members can differ in their site and coverage, and their own records have the known errors."], "members": [{"member": "C4F6", "note": "1s of F in C4F6, bonded to C, and to Zr of the surface; its sort is unchecked against measurements", "r²SCAN": 691.41, "HSE06": 691.43, "PBEsol": 691.38}, {"member": "C4F8", "note": "1s of F in C4F8, bonded to C, and to Zr of the surface; its sort is unchecked against measurements", "r²SCAN": 693.95, "HSE06": 694.0, "PBEsol": 693.81}], "agreement": {"margin": 0.1, "all methods": {"on_each_member's_sign": {"agree": 2, "disagree": 0}, "on_each_pair's_order": {"agree": 1, "disagree": 0}}, "HSE06 against r²SCAN": {"on_each_member's_sign": {"agree": 2, "disagree": 0}, "on_each_pair's_order": {"agree": 1, "disagree": 0}, "mean_difference": 0.035, "mean_absolute_difference_as_percent_of_the_mean_size": 0.0, "mean_absolute_difference_in_changes_between_members_as_percent_of_their_mean_size": 1.2}, "PBEsol against r²SCAN": {"on_each_member's_sign": {"agree": 2, "disagree": 0}, "on_each_pair's_order": {"agree": 1, "disagree": 0}, "mean_difference": -0.085, "mean_absolute_difference_as_percent_of_the_mean_size": 0.0, "mean_absolute_difference_in_changes_between_members_as_percent_of_their_mean_size": 4.3}}}, {"quantity": "shift of the named atom's line from the free molecule's, in eV", "methods_and_checks": ["Plane-wave PAW DFT in VASP 6.6.1, as the difference of total energies with and without a core hole, corrected on a surface for the hole's periodic images. Each functional takes the same structure, which r²SCAN+rVV10 in our DFT code relaxed, mostly from a learned potential's proposal. Each element's binding energies are tied to one measured line, so the functionals' agreement on their size shows little, and it's their changes between members that test them. The runs have a frozen core, and on our test molecules r²SCAN's 2p shifts of Al, Si, P and S were on average 6 to 7% larger than all-electron PySCF's, by up to 0.6 eV, and some metals' were off by as large a share or more. A small shift whose initial- and final-state parts nearly cancel can be off by a larger one. A member with unlike atoms of an element gives the sort that its note names. Unless the quantity names an element, that atom can be of another element from one member to the next, as the one that binds comes first. Outside metals each face has its own zero, its vacuum level, so a change of binding energy between faces includes that of their potentials, and spectra wouldn't show it as it stands. Members can differ in their site and coverage, and their own records have the known errors."], "members": [{"member": "C4F6", "note": "1s of F in C4F6, bonded to C, and to Zr of the surface; counted from free C4F6's F bonded to C (the one at 694.79 eV in r²SCAN, 1.31 Å from its heavy neighbour); its sort is unchecked against measurements", "r²SCAN": -3.38, "HSE06": -3.42, "PBEsol": -3.39}, {"member": "C4F8", "note": "1s of F in C4F8, bonded to C, and to Zr of the surface; counted from free C4F8's F bonded to C; its sort is unchecked against measurements", "r²SCAN": -0.78, "HSE06": -0.77, "PBEsol": -0.88}], "agreement": {"margin": 0.1, "all methods": {"on_each_member's_sign": {"agree": 2, "disagree": 0}, "on_each_pair's_order": {"agree": 1, "disagree": 0}}, "HSE06 against r²SCAN": {"on_each_member's_sign": {"agree": 2, "disagree": 0}, "on_each_pair's_order": {"agree": 1, "disagree": 0}, "mean_difference": -0.015, "mean_absolute_difference_as_percent_of_the_mean_size": 1.2, "mean_absolute_difference_in_changes_between_members_as_percent_of_their_mean_size": 1.9}, "PBEsol against r²SCAN": {"on_each_member's_sign": {"agree": 2, "disagree": 0}, "on_each_pair's_order": {"agree": 1, "disagree": 0}, "mean_difference": -0.055, "mean_absolute_difference_as_percent_of_the_mean_size": 2.6, "mean_absolute_difference_in_changes_between_members_as_percent_of_their_mean_size": 3.5}}}, {"quantity": "C 1s binding energy from the clean face's vacuum level, in eV", "methods_and_checks": ["Plane-wave PAW DFT in VASP 6.6.1, as the difference of total energies with and without a core hole, corrected on a surface for the hole's periodic images. Each functional takes the same structure, which r²SCAN+rVV10 in our DFT code relaxed, mostly from a learned potential's proposal. Each element's binding energies are tied to one measured line, so the functionals' agreement on their size shows little, and it's their changes between members that test them. The runs have a frozen core, and on our test molecules r²SCAN's 2p shifts of Al, Si, P and S were on average 6 to 7% larger than all-electron PySCF's, by up to 0.6 eV, and some metals' were off by as large a share or more. A small shift whose initial- and final-state parts nearly cancel can be off by a larger one. A member with unlike atoms of an element gives the sort that its note names. Unless the quantity names an element, that atom can be of another element from one member to the next, as the one that binds comes first. Outside metals each face has its own zero, its vacuum level, so a change of binding energy between faces includes that of their potentials, and spectra wouldn't show it as it stands. Members can differ in their site and coverage, and their own records have the known errors."], "members": [{"member": "C4F6", "note": "1s of C in C4F6, bonded to 2 F and C, and to O of the surface; its sort is unchecked against measurements", "r²SCAN": 295.54, "HSE06": 295.87, "PBEsol": 295.34}, {"member": "C4F8", "note": "1s of C in C4F8, bonded to 2 F and 2 C; its sort is unchecked against measurements", "r²SCAN": 296.52, "HSE06": 296.8, "PBEsol": 296.34}], "agreement": {"margin": 0.1, "all methods": {"on_each_member's_sign": {"agree": 2, "disagree": 0}, "on_each_pair's_order": {"agree": 1, "disagree": 0}}, "HSE06 against r²SCAN": {"on_each_member's_sign": {"agree": 2, "disagree": 0}, "on_each_pair's_order": {"agree": 1, "disagree": 0}, "mean_difference": 0.305, "mean_absolute_difference_as_percent_of_the_mean_size": 0.1, "mean_absolute_difference_in_changes_between_members_as_percent_of_their_mean_size": 5.1}, "PBEsol against r²SCAN": {"on_each_member's_sign": {"agree": 2, "disagree": 0}, "on_each_pair's_order": {"agree": 1, "disagree": 0}, "mean_difference": -0.19, "mean_absolute_difference_as_percent_of_the_mean_size": 0.1, "mean_absolute_difference_in_changes_between_members_as_percent_of_their_mean_size": 2.0}}}, {"quantity": "shift from the substrate's own line, of a surface atom that the species has changed, in eV", "methods_and_checks": ["Plane-wave PAW DFT in VASP 6.6.1, as the difference of total energies with and without a core hole, corrected on a surface for the hole's periodic images. Each functional takes the same structure, which r²SCAN+rVV10 in our DFT code relaxed, mostly from a learned potential's proposal. Each element's binding energies are tied to one measured line, so the functionals' agreement on their size shows little, and it's their changes between members that test them. The runs have a frozen core, and on our test molecules r²SCAN's 2p shifts of Al, Si, P and S were on average 6 to 7% larger than all-electron PySCF's, by up to 0.6 eV, and some metals' were off by as large a share or more. A small shift whose initial- and final-state parts nearly cancel can be off by a larger one. A member with unlike atoms of an element gives the sort that its note names. Unless the quantity names an element, that atom can be of another element from one member to the next, as the one that binds comes first. Outside metals each face has its own zero, its vacuum level, so a change of binding energy between faces includes that of their potentials, and spectra wouldn't show it as it stands. Members can differ in their site and coverage, and their own records have the known errors."], "members": [{"member": "C4F6", "note": "3d5/2 of surface Zr bonded to 7 O, and to F of the species; its sort is unchecked against measurements", "r²SCAN": 0.59, "HSE06": 0.63, "PBEsol": 0.55}, {"member": "C4F8", "note": "3d5/2 of surface Zr bonded to 6 O, and to F of the species; its sort is unchecked against measurements", "r²SCAN": -0.23, "HSE06": -0.23, "PBEsol": -0.2}], "agreement": {"margin": 0.1, "all methods": {"on_each_member's_sign": {"agree": 2, "disagree": 0}, "on_each_pair's_order": {"agree": 1, "disagree": 0}}, "HSE06 against r²SCAN": {"on_each_member's_sign": {"agree": 2, "disagree": 0}, "on_each_pair's_order": {"agree": 1, "disagree": 0}, "mean_difference": 0.02, "mean_absolute_difference_as_percent_of_the_mean_size": 4.9, "mean_absolute_difference_in_changes_between_members_as_percent_of_their_mean_size": 4.9}, "PBEsol against r²SCAN": {"on_each_member's_sign": {"agree": 2, "disagree": 0}, "on_each_pair's_order": {"agree": 1, "disagree": 0}, "mean_difference": -0.005, "mean_absolute_difference_as_percent_of_the_mean_size": 8.5, "mean_absolute_difference_in_changes_between_members_as_percent_of_their_mean_size": 8.5}}}]}